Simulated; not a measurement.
{"formula": "Sc5CoIn2", "space_group": "Pbam", "property": "magnetic ordering temperature, exchange couplings and magnons", "method": {"name": "r²SCAN linear response, with a classical Monte Carlo", "program": "The DFT code and UppASD 6.0.2"}, "notes": ["The spins are turned slightly, with all the electrons free to relax, and the energy is mapped on E = −Σ J e·e over pairs of unit vectors, so a positive J favours parallel spins.", "The model leaves out anisotropy, which can hold a collinear order against a small gain.", "The Curie–Weiss temperature is much rougher than an ordering temperature, and can have the wrong sign where couplings compete.", "A coupling's neighbours are the number of such pairs that an atom of its first site has, on average.", "An element's sites are numbered as they come in the structure.", "The remaining notes are on the crystal's structure and ground state.", "r²SCAN puts the magnetic metals Cr, Fe and Co too low in energy beside many of their compounds, so one that has been made can seem unstable, most of all where that element is among its competing phases.", "r²SCAN can give a metal moments that are too large, or that the real one lacks, and can choose the wrong order."], "caution": "Some of these results are doubtful; see the notes after them.", "structure": {"cell": {"a": 6.208, "b": 11.87, "c": 4.664}, "sites": [["Sc", "2a", 0, 0, 0], ["Sc", "4g", 0.1015, 0.2798, 0], ["Sc", "4h", 0.1704, 0.5946, 0.5], ["Co", "2c", 0, 0.5, 0], ["In", "4h", 0.143, 0.8517, 0.5]], "relaxed_in": "r²SCAN", "starting_structure": "a calculated one from the Alexandria database"}, "values": {"neel_temperature_K": null, "mean_field_temperature_K": null, "curie_weiss_temperature_K": 225, "model_keeps_the_order": false, "magnon_bandwidth_meV": null, "mean_spins_by_hirshfeld_partitioning_μB": {"Co": 1.43}, "chief_couplings": [{"pair": "Co–Co", "distance_Å": 4.66, "neighbours": 2, "spins": "parallel", "J_meV": 27.7}, {"pair": "Co–Co", "distance_Å": 6.21, "neighbours": 2, "spins": "parallel", "J_meV": 3.1}, {"pair": "Co–Co", "distance_Å": 6.7, "neighbours": 4, "spins": "opposed", "J_meV": -0.39}, {"pair": "Co–Co", "distance_Å": 7.76, "neighbours": 4, "spins": "parallel", "J_meV": -0.8}, {"pair": "Co–Co", "distance_Å": 8.16, "neighbours": 8, "spins": "opposed", "J_meV": -0.6}, {"pair": "Co–Co", "distance_Å": 9.33, "neighbours": 2, "spins": "parallel", "J_meV": 3.4}]}, "ground_state": {"method": "r²SCAN", "program": "dft", "energy_above_hull_meV_per_atom": 69, "magnetic_order": "antiferromagnetic", "kind_of_order_is_decided_in_this_method": false}, "notes_on_the_results": {"notes": ["In this calculation it is a metal. The moments on Sc1 (0.17 μB), Sc2 (0.21 μB) and Sc3 (0.30 μB) count as induced, and not as spins. Induced moments are by Hirshfeld's partitioning. The spins of Co are given the atoms' own moments, by Hirshfeld's partitioning, since the DFT code's figure for the moment that turns with each is much smaller, or of the other sign. The magnons depend on that choice, and are rough.", "All of one atom's couplings add up to: Co +67.4 meV. In such a sum each counts as positive where it favours this order. The model fades them out between 12 and 24 Å, and each sum is of the faded ones, though the chief couplings are given whole. In the model, parallel spins lie 4.7 meV per spin above this order, with the structure held.", "Cooled in UppASD, the model ends in a spiral or canted state, 2.8 meV per spin below this order. That gain is 7.5% of the cooled state's energy. In that state the Co–Co pairs at 6.21 Å that are parallel in this order have a mean cosine of +0.12, and the Co–Co pairs at 11.99 Å that are opposed in this order have a mean cosine of +0.57.", "In a classical Monte Carlo (UppASD) the cooled state orders at 143 K, against 282 K in mean field. Since that state isn't the collinear order that was calculated, neither of its temperatures is given as a value. Couplings from small turns may not hold so far from the calculated order, so they suggest only that turning some spins would lower it.", "The response is on a k-mesh of 352 points, with a smearing of 0.1 eV.", "A metal's distant couplings converge slowly. In our test on 142 metals of up to 16 atoms, by the force theorem, a k-mesh 1.5 times as fine, with the couplings faded out by 36 Å, changed the mean-field temperature by a median 1%. It changed those stiffnesses and magnon speeds that we would give as values by a median 3%, and one in ten by over 14%, and it reversed the order's stability against small turns in 9 of the metals.", "The remaining notes are on the crystal's structure and ground state.", "The magnetic order is undecided, since the lowest states are too close to rank with confidence."]}, "run_times": {"this_property": ["r²SCAN single point (16 atoms, 48 k-points, spin-polarised, light settings): 24 s on 4 vCPUs (Intel Xeon).", "r²SCAN single point with exchange couplings (16 atoms, 352 k-points, spin-polarised): 17 min on 16 vCPUs (Intel Xeon).", "UppASD, classical Heisenberg Monte Carlo temperature scan with the model's ground state (2 spins and 328 couplings per cell, supercells of some thousands of spins): 5.2 min on 2 vCPUs (AMD EPYC).", "Together these used 4.7 vCPU-hours."]}}